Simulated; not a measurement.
{"formula": "MnIr3", "space_group": "Pmmm", "property": "Bader charges", "method": {"name": "r²SCAN, with Bader's analysis of the density", "program": "our DFT code", "known_error": "In our tests on over 100 crystals, our DFT code's and VASP's mean charges of an element differed by 0.01 e in the median, and by about 0.3 e at most, in perchlorates, where our DFT code's match a calculation with all the electrons."}, "notes": ["Sites are numbered by element in the order of the structure's list, and are given only where an element's atoms differ by 0.05 e or more.", "A Bader charge is not an oxidation state: in a salt it's usually smaller, and in an alloy it also counts how the atoms share the space.", "Our own script averages the atoms' charges, and gives any maximum of the density on a bond between two like atoms of a non-metal or metalloid to those atoms.", "Electrons between the atoms, as in an electride, count as an atom's unless the density has a maximum there.", "The values leave out spin–orbit coupling.", "The remaining notes are on the crystal's structure and ground state.", "r²SCAN can give a metal moments that are too large, or that the real one lacks, and can choose the wrong order."], "caution": "The crystal's structure or ground state is in some doubt; see the notes after the results.", "structure": {"cell": {"a": 2.722, "b": 3.785, "c": 5.419}, "sites": [["Mn", "1a", 0, 0, 0], ["Ir", "1c", 0, 0, 0.5], ["Ir", "2t", 0.5, 0.5, 0.2479]], "relaxed_in": "r²SCAN", "starting_structure": "a calculated one from the Alexandria database"}, "values": {"mean_charges_e": {"Mn": 0.91, "Ir": -0.3}, "charges_of_unlike_sites_e": {"Ir1": -0.13, "Ir2": -0.39}, "mean_basin_volumes_Å3": {"Mn": 9.5, "Ir": 15.5}}, "ground_state": {"method": "r²SCAN", "program": "our DFT code", "energy_above_hull_meV_per_atom": 47, "magnetic_order": "antiferromagnetic"}, "notes_on_the_results": {"notes": ["The remaining notes are on the crystal's structure and ground state.", "Another structure of this formula, one built by analogy with a form of FeIr₃, in space group I4/mmm, lies 31 meV per atom below the crystal."]}, "run_times": {"this_property": ["Our DFT code, r²SCAN single point with Bader charges (8 atoms, 880 k-points, spin-polarised): 27 s on 16 vCPUs (Intel Xeon)."]}}